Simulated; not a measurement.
{"formula": "Ba2BiCoO6", "space_group": "I4/mmm", "property": "core-level shift in X-ray photoemission", "of": {"line": "Bi 4f", "reference": "bismuth, in space group 166"}, "method": {"name": "r²SCAN without a U or spin–orbit coupling, with a core electron taken out of one atom in a supercell of 60 atoms, and the valence electrons relaxed (ΔSCF). Our own script subtracts the reference crystal's result", "program": "VASP 6.6.1, with our DFT code and pydefect 0.10.1 for a charged supercell's images", "known_error": "Our only tests on magnets were ten lines of Fe, Co, Ni, NiO, Co₃Sn₂S₂, CuBi₂O₄ and VN (to which r²SCAN gives moments), of which divalent Cu's lay 1.5 eV below the measured one, and the others from 0.7 below to 0.4 above, while in ionic oxides without moments most lines were about 1 eV too high."}, "notes": ["The hole leaves the supercell charged. The screening part includes a correction of +0.20 eV for its periodic images, with the electrons' permittivity of 9.5 to 10.5 that our DFT code gives in PBEsol+U.", "Counted from the valence band's top, as the known error's measurements of such crystals are too, a shift tells as much of that top as of the atom's charge. Counted from the Fermi level, as most spectra are, the line would lie higher by up to that top's real distance from the conduction band. The top is r²SCAN's, whose error differs between kinds of state, so a small shift between two crystals with unlike tops may be the functional's.", "A positive shift is a higher binding energy than the reference's. The initial-state part is from the level's depth in the ground state, and the screening part is positive where the hole is screened less well than in the reference. Satellites, vibrations and surfaces are left out.", "The level's depth is from the crystal's own cell, and the screening part from two runs of the supercell with the same settings, with the hole and without. There the hole's atom is a species of its own, and the others may have softer PAW files.", "The reference was calculated at its measured structure.", "The remaining notes are on the crystal's structure and ground state.", "In our tests on oxides, the gap in r²SCAN with a U missed measured ones by 0.5 eV on average, and was about as often too wide as too narrow.", "r²SCAN+U can choose the wrong magnetic order, or give one to a crystal that really has none."], "caution": "Some of these results are doubtful; see the notes after them.", "structure": {"cell": {"a": 5.92, "c": 8.066}, "sites": [["Ba", "4d", 0, 0.5, 0.25], ["Bi", "2a", 0, 0, 0], ["Co", "2b", 0, 0, 0.5], ["O", "4e", 0, 0, 0.2686], ["O", "8h", 0.249, 0.249, 0]], "relaxed_in": "r²SCAN+U (U = 2.3 eV on Co)", "starting_structure": "a calculated one from the Alexandria database"}, "values": {"binding_energy_from_the_valence_band_top_eV": 157.1, "binding_energy_shift_eV": 0.1, "initial_state_part_eV": -0.52, "screening_part_eV": 0.62, "counted_from": "the valence band's top", "reference_counted_from": "the Fermi level"}, "ground_state": {"method": "r²SCAN+U", "program": "our DFT code", "energy_above_hull_meV_per_atom": 15, "magnetic_order": "antiferromagnetic", "kind_of_order_is_decided_in_this_method": false}, "notes_on_the_results": {"notes": ["The spins were started in the crystal's antiferromagnetic order, but without its U. The reference, bismuth, is calculated with no moments allowed, so any shift includes what the moments themselves do.", "In the supercell of the reference, bismuth, the hole raises the Fermi level by 0.3 eV, so these energies may all be too low by up to that much.", "The remaining notes are on the crystal's structure and ground state.", "The crystal's relaxation began in space group I4/m with 10 atoms in the primitive cell, and ended within 0.03 Å of the higher symmetry of space group I4/mmm.", "In its magnetic order, a distortion strains the crystal by up to 0.2%, which is averaged out in the structure that is given."]}, "run_times": {"this_property": ["Our DFT code, PBEsol+U DFPT permittivity and Born charges with their ground state (20 atoms, 108 k-points, further k-points of its own for the field's response, spin-polarised): 6.0 min on 16 vCPUs (Intel Xeon).", "pydefect, image-charge correction: 2 s on 4 vCPUs (AMD EPYC).", "Its runs, timed or not, include those on its reference."]}}